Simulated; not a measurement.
{"formula": "Sc6Zn3Ga", "space_group": "P2_1/m", "property": "orbital make-up of the electronic states", "method": {"name": "r²SCAN, with Löwdin's projections of the states", "program": "our DFT code", "known_error": "In our tests on 61 crystals, our DFT code and VASP agreed within 0.05 eV on a centre and 1 point on a share nine times in ten, but another choice of orbitals often changes a share by 10 to 60% of itself, and typically moves a centre by 0.1 eV, or by 0.3 for an early metal's d and 0.7 for a metal's p."}, "notes": ["Our DFT code projects the states on free atoms' orbitals, made orthogonal by Löwdin's method, and our own script averages over energy, so counts and shares are approximate.", "A shell's centre is the mean energy of the middle 80% of its filled states, over all its element's atoms, and its marks are the means around their 10% and 90% points. Its count includes its share of the bonds, so a formally empty shell has one too.", "In our tests against measurement (in arXiv:1505.05245 and arXiv:2007.11150), r²SCAN put the d states of Zn and Cd 1.6 to 3.2 eV too high.", "Energies are from the Fermi level, and states are counted down to −17 eV. A shell may have gaps between its marks, so its centre is a mean and needn't be a level. Weight in a distant band can pull a mark far out, and the centre too.", "Densities of states are of both spins, and are converged to about 5%, except beside narrow peaks and in dips. Those at the Fermi level are averaged over about 0.1 eV, so beside a steep edge they take in its tail.", "The rest of the states lies in shells that aren't named, such as most elements' outer s, or in no orbital, as between the atoms. Most metals' empty p shells aren't projected on, so their neighbours' counts and shares take in part of that weight.", "The d shell of Sc is wide enough to take in part of the neighbours' states, so its weight in the filled states and at the Fermi level can be too high."], "structure": {"cell": {"a": 8.401, "b": 4.694, "c": 10.434, "beta": 106.74}, "sites": [["Sc", "2e", 0.0294, 0.25, 0.4063], ["Sc", "2e", 0.2562, 0.25, 0.9996], ["Sc", "2e", 0.3707, 0.25, 0.3292], ["Sc", "2e", 0.3821, 0.25, 0.6151], ["Sc", "2e", 0.6623, 0.25, 0.1802], ["Sc", "2e", 0.8532, 0.25, 0.828], ["Zn", "2e", 0.1154, 0.25, 0.7192], ["Zn", "2e", 0.7274, 0.25, 0.5322], ["Zn", "2e", 0.9745, 0.25, 0.1232], ["Ga", "2e", 0.5487, 0.25, 0.8829]], "relaxed_in": "r²SCAN", "starting_structure": "a calculated one from the Alexandria database"}, "values": {"filled_shells": {"Sc 3d": {"electrons_per_atom": 2.0, "centre_eV": -1.41, "lower_mark_eV": -4.3, "upper_mark_eV": -0.3}, "Zn 3d": {"electrons_per_atom": 9.9, "centre_eV": -7.23, "lower_mark_eV": -7.5, "upper_mark_eV": -7.0}, "Ga 4s": {"electrons_per_atom": 1.3, "centre_eV": -6.57, "lower_mark_eV": -7.8, "upper_mark_eV": -3.8}, "Ga 4p": {"electrons_per_atom": 2.9, "centre_eV": -2.11, "lower_mark_eV": -4.3, "upper_mark_eV": -0.7}}, "states_at_the_fermi_level_per_eV_per_atom": 0.81, "mean_states_per_eV_per_atom_in_ranges_from_the_fermi_level": {"−1.5 to 0 eV": 0.72, "−0.3 to 0 eV": 0.53, "0 to 0.3 eV": 1.12, "0 to 1.5 eV": 0.99}, "shares_at_the_fermi_level_percent": {"Sc 3d": 85, "Ga 4p": 2, "Zn 3d": 1, "the rest": 12}, "states_at_the_fermi_level_per_eV_per_atom_of_its_element": {"Sc 3d": 1.16, "Zn 3d": 0.023, "Ga 4s": 0.015, "Ga 4p": 0.13}}, "ground_state": {"method": "r²SCAN", "program": "our DFT code", "energy_above_hull_meV_per_atom": 58, "magnetic_order": "none"}, "notes_on_the_results": {"notes": ["Within 1.5 eV of the Fermi level the density of states, per eV and atom and averaged over about 0.1 eV, is highest (1.21) at +0.25 eV. Within 1.5 eV of the Fermi level it is lowest (0.43) at −0.20 eV."]}, "run_times": {"this_property": ["Our DFT code, r²SCAN single point with density of states (20 atoms, 160 k-points, 784-point k-mesh for the density of states): 3.8 min on 16 vCPUs (Intel Xeon)."]}}